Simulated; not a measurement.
{"formula": "BaMg4Ag", "space_group": "Pmma", "property": "orbital make-up of the electronic states", "method": {"name": "r²SCAN, with Löwdin's projections of the states", "program": "our DFT code", "known_error": "In our tests on 61 crystals, our DFT code and VASP agreed within 0.05 eV on a centre and 1 point on a share nine times in ten, but another choice of orbitals often changes a share by 10 to 60% of itself, and typically moves a centre by 0.1 eV, or by 0.3 for an early metal's d and 0.7 for a metal's p."}, "notes": ["Our DFT code projects the states on free atoms' orbitals, made orthogonal by Löwdin's method, and our own script averages over energy, so counts and shares are approximate.", "A shell's centre is the mean energy of the middle 80% of its filled states, over all its element's atoms, and its marks are the means around their 10% and 90% points. Its count includes its share of the bonds, so a formally empty shell has one too.", "Energies are from the Fermi level, and states are counted down to −12 eV, or −17 for Ba 5p. A shell may have gaps between its marks, so its centre is a mean and needn't be a level. Weight in a distant band can pull a mark far out, and the centre too.", "Densities of states are of both spins, and are converged to about 5%, except beside narrow peaks and in dips. Those at the Fermi level are averaged over about 0.1 eV, so beside a steep edge they take in its tail.", "The empty d shell of Ba is projected on for the shares, and not for the counts.", "The d shell of Ba is wide enough to take in part of the neighbours' states, so its weight at the Fermi level can be too high.", "These states are calculated without spin–orbit coupling, which would split Ba 5p."], "caution": "Some of these results are doubtful; see the notes after them.", "values": {"filled_shells": {"Ba 5p": {"electrons_per_atom": 6.0, "centre_eV": -14.04, "lower_mark_eV": -14.1, "upper_mark_eV": -14.0}, "Ag 4d": {"electrons_per_atom": 9.9, "centre_eV": -5.41, "lower_mark_eV": -5.6, "upper_mark_eV": -5.2}}, "states_at_the_fermi_level_per_eV_per_atom": 0.66, "mean_states_per_eV_per_atom_in_ranges_from_the_fermi_level": {"−1.5 to 0 eV": 0.48, "−0.3 to 0 eV": 0.61, "0 to 0.3 eV": 0.59, "0 to 1.5 eV": 0.46}, "shares_at_the_fermi_level_percent": {"Ba 5d": 35, "Ag 4d": 1, "the rest": 64}, "states_at_the_fermi_level_per_eV_per_atom_of_its_element": {"Ba 5d": 1.4, "Ag 4d": 0.027}}, "structure": {"cell": {"a": 8.926, "b": 4.539, "c": 8.227}, "sites": [["Ba", "2e", 0.25, 0, 0.4046], ["Mg", "2a", 0, 0, 0], ["Mg", "2f", 0.25, 0.5, 0.0457], ["Mg", "4j", 0.0649, 0.5, 0.7254], ["Ag", "2e", 0.25, 0, 0.8143]], "relaxed_in": "r²SCAN", "starting_structure": "a calculated one from the Alexandria database"}, "ground_state": {"method": "r²SCAN", "program": "our DFT code", "energy_above_hull_meV_per_atom": 26, "magnetic_order": "none"}, "notes_on_the_results": {"notes": ["Within 1.5 eV of the Fermi level the density of states, per eV and atom and averaged over about 0.1 eV, is highest (0.70) at the upper end of that range. Within 1.5 eV of the Fermi level it is lowest (0.27) at +0.95 eV.", "The rest of the states lies in shells that aren't named, such as most elements' outer s, or in no orbital, as between the atoms. At the Fermi level it is so large that the named shells are a poor description. Most metals' empty p shells aren't projected on, so their neighbours' counts and shares take in part of that weight."]}, "run_times": {"this_property": ["Our DFT code, r²SCAN single point with density of states, 2 runs (12 atoms, 160 k-points, 960-point k-mesh for the density of states): 28 to 36 s each on 16 vCPUs (AMD EPYC).", "Of these, the runs added for the analysis of the shells (methods run: r²SCAN) used 7.5 vCPU-minutes.", "Of these, the runs added for the analysis of the Fermi level (methods run: r²SCAN) used 9.6 vCPU-minutes.", "A calculation may also rest on runs that weren't added for it."]}}